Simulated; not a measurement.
{"formula": "BaPd2Sn2", "space_group": "P2_1/m", "property": "plasma frequency and Fermi velocity", "method": {"name": "r²SCAN", "program": "The DFT code and BoltzTraP2 26.3.1", "known_error": "In our tests on 28 metals, its plasma frequencies missed the measured ones by 13% in the median and were mostly too high, most of all in the magnets Fe and FeSn, at 1.7 and 2.6 times the measured."}, "notes": ["BoltzTraP2 interpolated the bands from 1720 irreducible k-points. The sums over the Fermi surface are at 300 K, without spin–orbit coupling. The plasma frequency is Drude's, unscreened. All electrons are taken to have one mean free path λ, which isn't calculated. Correlations that make electrons heavier are left out."], "structure": {"cell": {"a": 4.843, "b": 4.776, "c": 10.611, "beta": 92.14}, "sites": [["Ba", "2e", 0.2352, 0.25, 0.2467], ["Pd", "2e", 0.264, 0.25, 0.6287], ["Pd", "2e", 0.8056, 0.25, 0.0028], ["Sn", "2e", 0.2922, 0.25, 0.8896], ["Sn", "2e", 0.7535, 0.25, 0.5003]], "relaxed_in": "r²SCAN", "starting_structure": "a calculated one from the Open Quantum Materials Database"}, "values": {"plasma_frequency_eV": 4.07, "rms_fermi_velocity_1e5_m_per_s": 5.53, "resistivity_times_mean_free_path_1e-16_ohm_m2": 18.1, "lowest_plasma_frequency_eV": 3.02, "highest_plasma_frequency_eV": 4.73, "resistivity_times_mean_free_path_along_best_axis_1e-16_ohm_m2": 13.4, "resistivity_times_mean_free_path_along_worst_axis_1e-16_ohm_m2": 34.2}, "ground_state": {"method": "r²SCAN", "program": "dft", "energy_above_hull_meV_per_atom": 0, "magnetic_order": "none"}, "notes_on_the_results": {"notes": ["The plasma frequency is 4.73 eV along b, 4.26 along a and 3.02 normal to the ab plane, with a root mean square of 4.07. On their own k-mesh, these sums have 0.51 states per eV and atom at the Fermi level.", "The resistivity times λ is 13.4 × 10⁻¹⁶ Ω m² along b, 16.1 along a and 34.2 normal to the ab plane, with a harmonic mean of 18.1."]}, "run_times": {"this_property": ["r²SCAN single point with band energies, 8 runs (10 atoms, 196 k-points): from 15 s (bands at 88 k-points) to 38 s (bands at 860 k-points) on 16 vCPUs, summing to 3.5 min.", "BoltzTraP2, band interpolation and Boltzmann transport, 4 runs (10 atoms): from 5 s (7 bands, 88 irreducible k-points) to 15 s (8 bands, 1,720 irreducible k-points) on 4 vCPUs (AMD EPYC), summing to 33 s.", "Together these used 59 vCPU-minutes."]}}